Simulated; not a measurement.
{"reaction": "[Co(H₂O)₆]²⁺ + F⁻ ⇌ [CoF(H₂O)₅]⁺ + H₂O", "what": "Binding of F⁻, to give Co(II) with 1 × fluoride, at a net charge of +1", "ligand": {"name": "fluoride", "as_a_neutral_molecule": "HF", "SMILES_without_its_movable_protons,_and_with_its_donors_numbered": "[F-:1]"}, "about": "An equilibrium in water at 25 °C and infinite dilution, of the sort that decides what wet etches, cleans and polishes dissolve and keep in solution. A complex here has one central atom, and is given in its lowest form found, with whatever number of bound waters that has. Ions and ligands are crossed to fill series, so many of these species would really precipitate, polymerise or react further, or form too slowly to be seen, and none of that is considered.", "series": ["Binding of F⁻, to give M(II) with 1 × fluoride, at a net charge of +1", "Binding of L, with a charge of −1, to give Co(II) with 1 × L, at a net charge of +1", "Binding of F⁻, to give Co(II) with n × fluoride, at a net charge of +2 − n"], "method": {"solvent": "There are two models of the water, both inside a continuum. The fuller one gives each solute 12 explicit outer waters, beyond any that are bound to its centre. The other has no outer waters. The continuum has no hydrogen bonds, and hydrates small or highly charged ions too weakly, so without outer waters a reaction that neutralises charge is often too favourable by many powers of ten.", "structures": "The learned potential OrbMol-v2, with a cheap continuum and corrections from DFT, searched the number of bound waters, the donors, the protons' places, the shape and the conformation. The lowest forms were then relaxed in B3LYP-D4 by PySCF, in C-PCM water with SMD's radii, with def2-SVP on H to F, def2-TZVP on heavier atoms (less the main groups' f functions), and diffuse functions on N, chalcogens and halogens. They were ranked by their free energy in ωB97M-V, the main method, less 8 kJ/mol for each bound water, which is our estimate of its gain from outer waters. The lowest was given outer waters, as were any close second and any likely form with one or two more bound waters, which may last only among outer ones. The lowest of those was then taken, by that method and the potential's vibrations, or by DFT's own where those were in doubt. It's used in every method. The model with no outer waters uses the form from which that cluster was begun, which needn't be its own lowest. Except under its clusters, a species is described below as it is with no outer waters.", "outer_waters": "The learned potential searched about 250 arrangements of the outer waters on that form, and B3LYP-D4 relaxed the whole of the likeliest cluster in which the solute keeps its protons and ligands. Its vibrations are from one-sided differences of DFT's forces, less the potential's estimate of their anharmonic error. A solute X has the chemical potential of X(H₂O)₁₂, less that of (H₂O)₁₂ at a twelfth of the liquid's concentration. One minimum so stands for the liquid's many arrangements. Bound waters may come off as it relaxes, which leaves more than 12 outer ones, and those further ones are subtracted at water's own chemical potential. The solute's conformation isn't searched again among the waters, so it may keep an inner hydrogen bond that they would really open. A free ligand, or an ion with only water's ligands, usually has the mean of two or three independent searches. Any CCSD(T) value with outer waters is ωB97M-V's, plus what CCSD(T) changes in the reaction without them, in which each proton is for this counted as H₃O⁺ less H₂O. There is none if a species has another form among the waters.", "free_energies": "All methods share the terms for nuclear motion: a rigid rotor with B3LYP-D4's unscaled harmonic vibrations, from differences of its forces, with Grimme's free-rotor entropy for modes under about 100 cm⁻¹. Small imaginary wavenumbers, which waters' nearly free turns often give, count as real. The terms include the spin's multiplicity and the symmetry number, which for a complex and its clusters is that of its donors on the nearest ideal polyhedron, halved if it's chiral and its ligand isn't. A linear complex has the whole molecule's, if that is larger. Other forms, conformers and orbital degeneracy aren't counted. Solutes are at 1 mol/L, and water is the pure liquid.", "energies": "Final energies are single points by PySCF, in the def2-TZVPD basis with density fitting, in SMD's continuum of water at 25 °C, with SMD18's radii for Br and I and at least 2 Å for each metal. Elements past Kr have def2's scalar-relativistic core potentials, and there is no other relativity, no spin–orbit coupling and no counterpoise correction. The second continuum is C-PCM, with 1.2 times the van der Waals radii (1.32 Å for H, and at least 2.4 Å for metals) and no surface tensions. The values in a vacuum are on the same structures. There most ions with two or more negative charges don't bind their last electrons, which only the basis holds in. Open shells are unrestricted. Several fillings of the centre's open shell were tried where its levels lie close.", "water": "With outer waters, a water molecule's chemical potential is the step from (H₂O)₁₂ to (H₂O)₁₃, by the means of about 16 searches of each. Without them, it's that of one molecule in the continuum, at 55.34 mol/L.", "properties": "Charges, spins and Wiberg's bond orders are of ωB97M-V's orbitals in SMD, in intrinsic atomic orbitals that are built on the free atoms' Hartree–Fock orbitals. The frontier levels are that calculation's too, where the lowest empty one is often a diffuse state, and the dipole is about the centre of mass.", "tests": "Of 464 species that were searched again with twice the starts, 13 came out over 14 kJ/mol lower with outer waters, which is 2.5 powers of ten in a constant, and 13 as much higher. The largest fall was 25 kJ/mol. Of 925 searches of outer waters on ions that had several, 1 ended over 25 kJ/mol above their middle one, or the lower of two. Such a stray is left out, but wouldn't be noticed in a complex with a ligand, which nearly always has only one. In 189 reactions with no outer waters, ωB97M-V/def2-QZVPPD was 2.9 kJ/mol from the main method on average (4.2% of their free energies' mean size). In 189 reactions with no outer waters, ωB97M-V by Psi4 was 0.9 kJ/mol from the main method on average (1.3% of their free energies' mean size).", "runs": "The runs below include those on rival forms, whose warnings needn't apply to the forms that are used."}, "results": [{"model": "with 12 outer waters", "equation": "[Co(H₂O)₆]²⁺ + F⁻ ⇌ [CoF(H₂O)₅]⁺ + H₂O", "known_error": "Against 553 binding constants that were measured, or follow from measured constants, ωB97M-V's values with 12 outer waters were 2.5 powers of ten off on average (50% of their mean size), with a mean error of +1.8. The other methods' average misses were: PBE0-D3(BJ) 3.3, r²SCAN-D4 2.9, CCSD(T) 2.5 (on 131). Between like-charged cases that differ only in the ion or the ligand, the 2741 changes were off by 67% of their measured mean size, and 92% of the 1754 of a power of ten or more had the right sign. Within one oxidation state, the 2708 changes were off by 67% of their measured mean size, and 92% of the 1736 of a power of ten or more had the right sign. The check of ωB97M-V, whose marks were 2 powers of ten, 50% and 85%, was missed. For the 270 with a ligand that we class, like this one, as binding by one donor, the mean error was +0.3, with a standard deviation of 1.9. For the 137 with this case's charges, the mean error was +1.3, with a standard deviation of 2.0. For the 52 with this ion, the mean error was +2.8, with a standard deviation of 2.4. For the 44 with this ligand, the mean error was +0.1, with a standard deviation of 1.5.", "scatter": "Independent searches of one solute's outer waters scatter by about 6 kJ/mol, which here is a standard deviation of about 1.3 in the value.", "log₁₀ K of binding": {"ωB97M-V": 3.7, "PBE0-D3(BJ)": 3.1, "r²SCAN-D4": 3.9}, "agreement": "The 3 methods agree in sign, and span 0.8, or 22% of ωB97M-V's value. They share the structures and the model of the water, whose errors aren't in that spread."}, {"model": "with no outer waters", "equation": "[Co(H₂O)₆]²⁺ + F⁻ ⇌ [CoF(H₂O)₅]⁺ + H₂O", "known_error": "Against 553 binding constants that were measured, or follow from measured constants, ωB97M-V's values with no outer waters were 9.3 powers of ten off on average (185% of their mean size), with a mean error of +9.3. The other methods' average misses were: PBE0-D3(BJ) 10.0, r²SCAN-D4 10.1, LC-ωPBE-D3(BJ) 10.4, CCSD(T) 9.1 (on 188). Between like-charged cases that differ only in the ion or the ligand, the 2741 changes were off by 121% of their measured mean size, and 93% of the 1754 of a power of ten or more had the right sign. Within one oxidation state, the 2708 changes were off by 120% of their measured mean size, and 93% of the 1736 of a power of ten or more had the right sign. The check of ωB97M-V, whose marks were 2 powers of ten, 50% and 85%, was missed. For the 270 with a ligand that we class, like this one, as binding by one donor, the mean error was +6.9, with a standard deviation of 5.1. For the 137 with this case's charges, the mean error was +7.7, with a standard deviation of 4.2. For the 52 with this ion, the mean error was +7.8, with a standard deviation of 5.1. For the 44 with this ligand, the mean error was +14.4, with a standard deviation of 3.7.", "log₁₀ K of binding": {"ωB97M-V": 13.6, "PBE0-D3(BJ)": 13.4, "r²SCAN-D4": 14.8, "LC-ωPBE-D3(BJ)": 12.8}, "agreement": "The 4 methods agree in sign, and span 2.0, or 15% of ωB97M-V's value. They share the structures and the model of the water, whose errors aren't in that spread.", "in_another_continuum": {"ωB97M-V in C-PCM": 15.8}}], "free_energy's_parts_kJ_per_mol": {"ωB97M-V energy in a vacuum": -959.2, "ωB97M-V SMD solvation": 892.4, "B3LYP-D4 nuclear motion, with spin and symmetry": -11.0, "total with no outer waters": -77.8, "ωB97M-V change to the model with outer waters": 56.9, "total with 12 outer waters": -20.9}, "species": [{"species": "[Co(H₂O)₆]²⁺", "spin": "quartet", "spins_tried": ["quartet"], "ωB97M-V_⟨S²⟩": 3.754, "coordination_number": 6, "shape": "octahedral", "bonds_to_the_centre": [{"donor": "H₂O", "B3LYP-D4_lengths_Å": [2.112, 2.113, 2.113, 2.126, 2.126, 2.126], "ωB97M-V_bond_orders": [0.16, 0.16, 0.16, 0.16, 0.16, 0.16]}], "ωB97M-V_charges_e": {"Co": 1.44, "H₂O, on average": 0.09}, "ωB97M-V_spin_on_the_centre": 2.8, "most_positive_proton": {"on": "O", "ωB97M-V_charge_e": 0.436, "B3LYP-D4_bond_length_Å": 0.971}, "ωB97M-V_levels_eV": {"highest filled": -10.672, "lowest empty": 0.311}, "ωB97M-V_dipole_D": 8.37, "ωB97M-V_SMD_solvation_energy_kJ_per_mol": -928.8, "B3LYP-D4_zero_point_energy_kJ_per_mol": 384.8, "B3LYP-D4_symmetric_stretch_of_the_bonds_to_the_centre_cm⁻¹": 346, "symmetry_number": 24, "searched": {"relaxations by the learned potential": 396, "constitutions ranked by DFT": 13, "forms that DFT began to relax": 12}, "other_forms": [{"form": "[Co(H₂O)₅]²⁺", "spin": "quartet", "shape": "trigonal bipyramidal", "donors": {"H₂O": 5}, "free_energy_above_it_with_no_outer_waters_kJ_per_mol": {"ωB97M-V": 27.5, "PBE0-D3(BJ)": 23.6, "r²SCAN-D4": 29.8, "LC-ωPBE-D3(BJ)": 21.7}}], "its_clusters_with_outer_waters": [{"hydrogen_bonds_given_to_the_outer_waters": 12, "hydrogen_bonds_taken_from_them": 6, "ωB97M-V_charge_on_them_e": 0.52, "B3LYP-D4_bonds_to_the_centre_Å": {"H₂O": [2.138, 2.142, 2.143, 2.153, 2.156, 2.156]}, "ωB97M-V_chemical_potential_less_that_with_no_outer_waters_kJ_per_mol": -12.3}, {"hydrogen_bonds_given_to_the_outer_waters": 12, "hydrogen_bonds_taken_from_them": 3, "ωB97M-V_charge_on_them_e": 0.63, "B3LYP-D4_bonds_to_the_centre_Å": {"H₂O": [2.072, 2.134, 2.137, 2.148, 2.15, 2.172]}, "ωB97M-V_chemical_potential_less_that_with_no_outer_waters_kJ_per_mol": -23.4}, {"hydrogen_bonds_given_to_the_outer_waters": 12, "hydrogen_bonds_taken_from_them": 4, "ωB97M-V_charge_on_them_e": 0.59, "B3LYP-D4_bonds_to_the_centre_Å": {"H₂O": [2.073, 2.13, 2.151, 2.156, 2.162, 2.167]}, "ωB97M-V_chemical_potential_less_that_with_no_outer_waters_kJ_per_mol": -14.9}]}, {"species": "F⁻", "spin": "singlet", "ωB97M-V_most_negative_donor's_charge_e": -1.0, "ωB97M-V_levels_eV": {"highest filled": -10.196, "lowest empty": 3.901}, "ωB97M-V_dipole_D": 0.0, "ωB97M-V_SMD_solvation_energy_kJ_per_mol": -358.7, "B3LYP-D4_zero_point_energy_kJ_per_mol": 0.0, "symmetry_number": 1, "its_clusters_with_outer_waters": [{"hydrogen_bonds_given_to_the_outer_waters": 0, "hydrogen_bonds_taken_from_them": 5, "ωB97M-V_charge_on_them_e": -0.36, "ωB97M-V_chemical_potential_less_that_with_no_outer_waters_kJ_per_mol": -73.5}, {"hydrogen_bonds_given_to_the_outer_waters": 0, "hydrogen_bonds_taken_from_them": 4, "ωB97M-V_charge_on_them_e": -0.35, "ωB97M-V_chemical_potential_less_that_with_no_outer_waters_kJ_per_mol": -68.4}, {"hydrogen_bonds_given_to_the_outer_waters": 0, "hydrogen_bonds_taken_from_them": 4, "ωB97M-V_charge_on_them_e": -0.33, "ωB97M-V_chemical_potential_less_that_with_no_outer_waters_kJ_per_mol": -70.5}]}, {"species": "[CoF(H₂O)₅]⁺", "spin": "quartet", "spins_tried": ["quartet"], "ωB97M-V_⟨S²⟩": 3.754, "coordination_number": 6, "shape": "octahedral", "opposite_each_other": ["F and H₂O", "H₂O and H₂O", "H₂O and H₂O"], "bonds_to_the_centre": [{"donor": "F", "B3LYP-D4_lengths_Å": [1.948], "ωB97M-V_bond_orders": [0.25]}, {"donor": "H₂O", "B3LYP-D4_lengths_Å": [2.138, 2.158, 2.159, 2.16, 2.162], "ωB97M-V_bond_orders": [0.14, 0.14, 0.14, 0.14, 0.14]}], "ωB97M-V_charges_e": {"Co": 1.44, "F": -0.84, "H₂O, on average": 0.08}, "ωB97M-V_spin_on_the_centre": 2.8, "most_positive_proton": {"on": "O", "ωB97M-V_charge_e": 0.433, "B3LYP-D4_bond_length_Å": 0.971}, "ωB97M-V_levels_eV": {"highest filled": -9.851, "lowest empty": 0.475}, "ωB97M-V_dipole_D": 8.16, "ωB97M-V_SMD_solvation_energy_kJ_per_mol": -364.3, "B3LYP-D4_zero_point_energy_kJ_per_mol": 322.2, "symmetry_number": 4, "searched": {"relaxations by the learned potential": 396, "constitutions ranked by DFT": 21, "forms that DFT began to relax": 12}, "other_forms": [{"form": "[CoF(H₂O)₄]⁺", "spin": "quartet", "shape": "trigonal bipyramidal", "donors": {"F": 1, "H₂O": 4}, "free_energy_above_it_with_no_outer_waters_kJ_per_mol": {"ωB97M-V": 17.1, "PBE0-D3(BJ)": 12.0, "r²SCAN-D4": 17.4, "LC-ωPBE-D3(BJ)": 10.5}}], "B3LYP-D4_harmonic_wavenumbers_cm⁻¹": "24i 20 83 95 97 110 124 130 130 133 138 142 163 177 230 239 293 308 322 384 390 401 410 415 430 509 527 535 550 560 1578 1580 1580 1582 1585 3750 3752 3754 3754 3755 3824 3826 3829 3829 3830", "B3LYP-D4_atoms_Å": "Co 0.000 0.000 0.000; F -0.882 1.364 1.075; O 0.114 1.305 -1.715; O -1.863 -0.745 -0.801; O 1.942 0.655 0.689; O 0.959 -1.492 -1.195; O 0.111 -1.451 1.593; H -0.569 1.132 -2.384; H 0.007 2.242 -1.481; H -2.083 -1.657 -0.550; H -2.625 -0.213 -0.519; H 2.693 0.174 0.306; H 2.131 1.594 0.528; H 0.460 -1.798 -1.970; H 1.210 -2.297 -0.714; H -0.689 -1.990 1.702; H 0.270 -1.054 2.465", "its_clusters_with_outer_waters": [{"hydrogen_bonds_given_to_the_outer_waters": 10, "hydrogen_bonds_taken_from_them": 6, "ωB97M-V_charge_on_them_e": 0.29, "B3LYP-D4_bonds_to_the_centre_Å": {"F": [2.086], "H₂O": [2.088, 2.103, 2.161, 2.165, 2.175]}, "ωB97M-V_chemical_potential_less_that_with_no_outer_waters_kJ_per_mol": -39.9}], "the_first_cluster's_B3LYP-D4_atoms_Å": "Co 0.000 0.000 0.000; F -1.272 1.504 0.687; O 0.314 1.107 -1.833; O -1.703 -0.981 -0.932; O 1.738 0.929 0.689; O 1.031 -1.699 -0.689; O -0.241 -1.052 1.871; H -0.160 0.686 -2.588; H -0.021 2.028 -1.743; H -1.760 -1.933 -0.653; H -2.539 -0.577 -0.616; H 2.211 0.567 1.481; H 1.733 1.913 0.776; H 1.410 -1.726 -1.605; H 1.648 -2.125 -0.062; H -1.160 -1.389 2.017; H -0.033 -0.497 2.665; O -0.341 2.787 2.829; H -0.760 2.316 2.068; H 0.415 3.241 2.408; O -2.839 -1.873 2.126; H -3.252 -1.994 2.994; H -3.281 -1.096 1.707; O -3.585 0.299 0.653; H -4.376 0.852 0.580; H -2.810 0.910 0.744; O 2.950 -0.163 2.879; H 2.799 -1.091 2.596; H 2.173 0.045 3.443; O -0.575 3.499 -0.864; H -1.251 4.124 -1.167; H -1.024 2.869 -0.246; O -1.960 -3.480 0.078; H -2.382 -3.102 0.883; H -2.645 -4.022 -0.340; O 2.918 0.884 -2.781; H 3.035 1.483 -3.534; H 2.032 1.107 -2.412; O 1.548 3.662 0.879; H 2.300 4.231 0.657; H 0.865 3.823 0.187; O -0.890 -0.651 -3.528; H -1.371 -0.890 -2.701; H -1.563 -0.526 -4.213; O 2.048 -2.572 1.755; H 2.061 -3.475 2.106; H 1.138 -2.229 1.914; O 1.774 -1.610 -3.289; H 2.274 -0.763 -3.250; H 0.868 -1.342 -3.550; O 0.494 0.509 3.982; H 0.207 1.408 3.663; H 0.104 0.389 4.860"}], "run_times": ["a search by a learned potential (OrbMol-v2, with a cheap continuum), with single points by B3LYP-D4 in C-PCM water in PySCF, 5 runs (3 to 22 atoms): 18 to 286 s each on 8 vCPUs (AMD EPYC).", "relaxation of the likeliest forms by B3LYP-D4 in C-PCM water, in PySCF, 5 runs (17 to 22 atoms): 447 to 2,431 s each on 8 vCPUs (AMD EPYC, Intel Xeon).", "a search by a learned potential (OrbMol-v2, with a cheap continuum), with single points and forces by B3LYP-D4 in C-PCM water in PySCF, 2 runs (20 to 22 atoms): 258 to 264 s each on 8 vCPUs (AMD EPYC).", "relaxation of the likeliest forms by B3LYP-D4 in C-PCM water, in PySCF (3 atoms): 17 s on 4 vCPUs (AMD EPYC).", "vibrations by B3LYP-D4 in C-PCM water, in PySCF (3 atoms): 5 s on 4 vCPUs (AMD EPYC).", "def2-TZVPD single points in PySCF, in four functionals in SMD water, and in ωB97M-V also in C-PCM and a vacuum, 11 runs (1 to 19 atoms): 8 to 554 s each on 4 vCPUs (AMD EPYC, Intel Xeon).", "vibrations by B3LYP-D4 in C-PCM water, in PySCF, 5 runs (14 to 19 atoms): 242 to 388 s each on 16 vCPUs (AMD EPYC, Intel Xeon).", "a search of outer waters by a learned potential (OrbMol-v2, with a cheap continuum), 7 runs (37 to 55 atoms): 409 to 971 s each on 32 vCPUs (AMD EPYC, Intel Xeon).", "relaxation with outer waters by B3LYP-D4 in C-PCM water, in PySCF, 7 runs (37 to 55 atoms): 219 to 1,806 s each on 16 vCPUs (AMD EPYC, Intel Xeon).", "vibrations with outer waters by B3LYP-D4 in C-PCM water, in PySCF, 15 runs (37 to 55 atoms): 590 to 2,063 s each on 32 vCPUs (AMD EPYC, Intel Xeon).", "def2-TZVPD single points in PySCF, in three functionals in SMD water, 4 runs (53 to 55 atoms): 1,372 to 1,709 s each on 16 vCPUs (AMD EPYC).", "single point by B3LYP-D4 in C-PCM water, in PySCF (1 atoms): 10 s on 4 vCPUs (AMD EPYC).", "def2-TZVPD single points in PySCF, in three functionals in SMD water, 3 runs (37 atoms): 510 to 528 s each on 8 vCPUs (AMD EPYC)."]}